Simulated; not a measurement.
{"formula": "V2F7", "space_group": "P2_1", "property": "relaxed structure and formation energy", "method": {"name": "r²SCAN+U (U = 1 eV on V)", "program": "dft", "known_error": "On oxides and halides with a U in our tests, it missed measured formation enthalpies by 0.03 eV per atom and volumes by 1% on average. Its competing phases and elements may have used any of our builds. Put on one zero, their energies agreed within 0.13 meV per atom in nine of ten, but about one magnetic run in fifty ended in another state."}, "notes": ["DFT took every step of the relaxation. No distortion of lower symmetry was looked for, except any that an order of spins or orbitals brings, so the crystal may be unstable against one.", "The hull is built from a list of measured and predicted phases of these elements, in the same method. Most of those were relaxed by a learned potential and then loosely by DFT, which in a few left the potential's cell as it was.", "The energies of the metals with a U, and of O₂, F₂ and Cl₂, each have a shift that is fitted to measured formation enthalpies.", "In our tests on fluorides of Cr and Co, the method favoured the metal's higher valence by about 0.2 eV per metal atom, which bears on the energy above the hull.", "A label such as V1 counts that element's sites, in the structure's order.", "The formation energy is relative to V's fitted energy and F₂'s fitted energy.", "Its gap is called direct or indirect in the zone of the magnetic cell, which is twice as large as the crystal's primitive cell and folds its bands.", "In our tests on five chlorides and bromides, the gap in r²SCAN with a U was up to 1.5 eV too narrow. We have tested no fluoride, whose gap may be several eV too narrow.", "r²SCAN+U can choose the wrong magnetic order, or give one to a crystal that really has none."], "caution": "Some of these results are doubtful; see the notes after them.", "structure": {"cell": {"a": 7.679, "b": 4.674, "c": 14.32, "beta": 97.37}, "sites": [["V", "2a", 0.082, -0.0031, 0.0995], ["V", "2a", 0.1964, 0.4995, 0.2909], ["V", "2a", 0.3154, -0.0061, 0.4828], ["V", "2a", 0.3295, 0.5, 0.9624], ["F", "2a", -0.0102, 0.1926, 0.694], ["F", "2a", 0.0603, 0.2343, 0.2113], ["F", "2a", 0.1006, 0.7356, 0.9847], ["F", "2a", 0.1318, 0.2986, 0.8883], ["F", "2a", 0.1795, 0.2641, 0.3997], ["F", "2a", 0.2155, 0.7322, 0.1777], ["F", "2a", 0.135, 0.7821, 0.4932], ["F", "2a", 0.2556, 0.2435, 0.0642], ["F", "2a", 0.3364, 0.7829, 0.3671], ["F", "2a", 0.3879, 0.3333, 0.2693], ["F", "2a", 0.3168, 0.2109, 0.5786], ["F", "2a", 0.3632, 0.712, 0.8649], ["F", "2a", 0.5264, 0.2186, 0.455], ["F", "2a", 0.4774, 0.7265, 0.051]], "relaxed_in": "r²SCAN+U (U = 1 eV on V)", "before_relaxation": {"source": "a calculated one from the Materials Project", "space_group": "P2_1", "cell": {"a": 8.296, "b": 4.754, "c": 12.799, "beta": 92.59}, "sites": [["V", "2a", 0.0553, 0, 0.1098], ["V", "2a", 0.1686, 0.4922, 0.3214], ["V", "2a", 0.3295, 0.0013, 0.5258], ["V", "2a", 0.3379, 0.4722, 0.9581], ["F", "2a", 0.0056, 0.1703, 0.639], ["F", "2a", 0.0297, 0.2357, 0.2356], ["F", "2a", 0.1021, 0.7293, 0.9877], ["F", "2a", 0.1441, 0.3029, 0.8682], ["F", "2a", 0.1734, 0.245, 0.4483], ["F", "2a", 0.1776, 0.7297, 0.1959], ["F", "2a", 0.2044, 0.7519, 0.5857], ["F", "2a", 0.2352, 0.237, 0.071], ["F", "2a", 0.3019, 0.7768, 0.3931], ["F", "2a", 0.3368, 0.3105, 0.277], ["F", "2a", 0.3536, 0.1999, 0.6411], ["F", "2a", 0.3716, 0.705, 0.8501], ["F", "2a", 0.4845, 0.2634, 0.4568], ["F", "2a", 0.4851, 0.7022, 0.0543]]}}, "values": {"formation_energy_eV_per_atom": -3.011, "energy_above_hull_meV_per_atom": 66, "band_gap_eV": 0.2, "gap_is_direct": true, "least_direct_gap_eV": 0.2, "density_g_per_cm3": 3.06, "volume_Å3_per_atom": 14.16, "magnetic_order": "antiferromagnetic", "kind_of_order_is_decided_in_this_method": true, "net_moment_μB_per_formula_unit": 0.0, "dimensions_of_bonding": 3, "is_polar": true, "nearest_neighbours_Å": {"V–F": 1.71}, "neighbours": {"V1 and V4": "6 F at 1.76 to 2.13 Å [VF₆ octahedron, uneven bonds, angles 75 to 102°]", "V2 and V3": "6 F at 1.71 to 2.01 Å [VF₆ octahedron, uneven bonds, angles 85 to 101°]", "F1, F7, F10, F11 and F12": "1 V at 1.71 to 1.76 Å", "F2, F5, F6, F8, F9, F13 and F14": "2 V at 1.88 to 2.02 Å (133 to 146° apart)", "F3": "3 V (1 at 2.06, 1 at 2.07 and 1 at 2.13 Å)", "F4": "2 V at 1.91 and 1.98 Å (109° apart)"}, "shortest_distances_of_other_pairs_Å": {"V–V": 3.17}, "lowest_mixture_of_other_formulas": [{"formula": "VF4", "space_group": "P2_1/c", "share_of_atoms": 0.556, "formation_energy_eV_per_atom": -2.985}, {"formula": "VF3", "space_group": "R-3c", "share_of_atoms": 0.444, "formation_energy_eV_per_atom": -3.192}], "energy_above_that_mixture_meV_per_atom": 66}, "notes_on_the_results": {"notes": ["The crystal's relaxation moved far from the starting structure.", "Through its 6 F, V1 shares an edge with 1 V, and corners with 6 V (V–F–V 124 to 146°). Through their 6 F, V2 and V3 each share corners with 4 V (V–F–V 136 to 141°). Through its 6 F, V4 shares an edge with 1 V, and corners with 4 V (V–F–V 124 to 146°).", "Another structure of this formula, one from the Materials Project in space group Imma, lies 60 meV per atom below the crystal. That structure has a formation energy of −3.071 eV per atom and 14.3 Å³ per atom, and is listed with 18 atoms in its primitive cell. On its own mesh of k-points, that structure's gap is 1.0 eV in r²SCAN+U (a full calculation may find another magnetic order, and a gap that differs by about 1 eV).", "Occupations of the d shells' natural orbitals, out of 1 for each spin, with U = 1 eV on V: V1, majority 0.99 × 2, 0.22, 0.17, 0.16 and minority 0.18, 0.15, 0.10, 0.07, 0.06; V2, majority 0.98, 0.32, 0.23 × 2, 0.21 and minority 0.29, 0.21, 0.19, 0.18, 0.09; V3, majority 0.98, 0.31, 0.27, 0.21, 0.19 and minority 0.28, 0.24, 0.17 × 2, 0.12; V4, majority 0.99, 0.96, 0.24, 0.15 × 2 and minority 0.20, 0.14, 0.11, 0.09, 0.06.", "The electrons with a U may settle in several states, and this is the lowest that a search found in this cell."]}, "run_times": {"relaxation_and_ground_state": ["The learned potential PET-OMat, first guess at the structure, which DFT may not use (36 atoms): 20 s on 4 vCPUs (AMD EPYC).", "r²SCAN+U single point, 153 runs: from 19 s (72 atoms, 8 k-points, spin-polarised, light settings) to 14 min (36 atoms, 192 k-points, spin-polarised) on 16 vCPUs, summing to 5.5 h.", "r²SCAN+U search for the lowest filling of the orbitals, 2 runs (36 atoms, 6 k-points, spin-polarised, light settings): 25 min each on 4 vCPUs (Intel Xeon).", "r²SCAN+U search for the lowest filling of the orbitals, 2 runs (72 atoms, spin-polarised, light settings): 2.9 min (4 k-points) and 4.0 min (3 k-points) on 16 vCPUs (Intel Xeon).", "r²SCAN+U relaxation, 8 runs (spin-polarised): from 43 s (36 atoms, 18 k-points, 2 steps) to 5.2 min (36 atoms, 80 k-points, 9 steps) on 16 vCPUs (Intel Xeon), summing to 24 min.", "r²SCAN+U single point with band energies, 2 runs (72 atoms, 40 k-points, spin-polarised): 5.3 min (bands at 22 k-points) and 7.5 min (bands at 57 k-points) on 16 vCPUs (Intel Xeon).", "Together these used 104 vCPU-hours."]}}